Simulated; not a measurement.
{"material": "amorphous Tb₀.₈Si₀.₂O₁.₆ on SiGe", "family": "amorphous insulators on silicon, germanium and other cubic channels", "design": {"channel": "SiGe", "host": "Tb", "guest": "Si", "share": 0.2, "nitrogen": 0}, "what": "one periodic stack of amorphous Tb₀.₈Si₀.₂O₁.₆ and SiGe(001), with two interfaces", "formula": "Tb36Ge44O88Si53", "method": "A stack is periodic, with two abrupt interfaces on SiGe(001), and has no native oxide, interlayer, hydrogen or fixed charge. The insulator has just enough extra anions to take the electrons of the faces' cut bonds. The channel is an unstrained, ordered cell of eight atoms, and not a random alloy. The insulator was melted and quenched between the faces by the learned potential PET-MAD, with every mass set to 25 u, under restraints that keep the channel whole, its back bonds free of anions, the anions apart and the film unpolarised. Then r²SCAN relaxed it for up to about eight steps at one k-point, with the channel's inner planes held, and lined up the two sides by the potentials at their atoms. The insulator's edges are medians over 6 cells of the glass alone, which PET-MAD quenched and r²SCAN relaxed. They are from PBE0 with 1/ε∞ of exact exchange, in one snapshot of PET-MAD's zero-point and 300 K vibrations. The channel's edges are HSE06's at r²SCAN's lattice, with the valence edge raised as spin–orbit coupling raises r²SCAN's. The code is our DFT code, but for the channel's lattice and spin–orbit shift and the glass's ε∞, which are VASP's.", "check_against_measurements": {"summary": "This method failed its check, against internal photoemission from one group on 12 channels and photoemission from seven groups on silicon. Between channels, a change in the insulator's conduction edge over the channel's valence edge was 0.68 eV off (root mean square), where 0.5 was allowed and predicting no change gives 0.70. A change of insulator was 0.69 eV off for electrons, against 0.64, and 0.87 for holes, against 0.92. Without silica, both were about twice as far off as predicting no change. Against internal photoemission, the conduction edges of insulators other than silica lay 0.5 eV too low on silicon, on average, and 0.5 eV too high on germanium. Barriers for holes were 0.7 eV too high on average, and Al₂O₃'s and HfO₂'s on silicon 0.9 to 2.3 eV too high. Nine of the alloy channels weren't compared, SiGe among them. The channel's gap, which the barrier for electrons subtracts, is unchecked, as are the density, the permittivity and the bonds.", "properties": {}}, "known_limit": "Where our DFT code holds a lanthanide's 4f shell in the core, it uses pslibrary's PAW files with an added f projector. That projector was set by agreement with VASP, so a repeat in VASP isn't wholly independent.", "caveats": ["The potential feels no long-range field, and it sets where the ions near the interface end up, and so the interface's dipole. Melting eight pairs again in r²SCAN moved their mean barriers by up to 0.7 eV, and the standard errors leave that out.", "A stack has a gap if r²SCAN gives it over 0.3 eV at its one k-point. The others are averaged in, and the mean is unsound if they are the majority.", "The learned potential treated Tb as Y. DFT has Tb with its 4f shell in the core, so the edges leave out any 4f levels.", "By our own rule, a cell is partly crystallised if its cations' strongest Bragg peak is over half a perfect crystal's. Glassy ones have 0.15 to 0.4 of it, and some lie between.", "The hybrid's gaps of these glasses can miss those of real films by about 2 eV either way. Silica's is 9.9 eV against a measured 8.9 (Afanas'ev and Stesmans, 2000)."], "this_stack": {"electron_barrier_ev": 2.298, "hole_barrier_ev": 2.862, "r2scan_gap_at_one_k_point_ev": 0.692}, "mean_of_all_stacks": {"electron_barrier_ev": 2.383, "hole_barrier_ev": 2.779, "percent_with_a_gap": 90.0}, "partly_crystallised": false, "strongest_bragg_peak_of_the_cations": 0.199, "mean_atom_of_the_channel_faces": {"bonds_to_insulator_anions": 2.062, "bonds_to_insulator_cations": 0.0, "bonds_along_the_face": 0.0, "share_with_under_four_bonds": 0.0}, "largest_force_left_ev_angstrom": 0.228, "quench_ps": 13.8, "structure_from_learned_potential": {"lattice_angstrom": [[11.106, 0.0, 0.0], [0.0, 11.106, 0.0], [0.0, 0.0, 30.891]], "sites_fractional": [["Si", 0.0626, 0.0106, 0.4808], ["Ge", 0.2384, 0.2342, 0.4507], ["Si", 0.0104, 0.5137, 0.4475], ["Ge", 0.2192, 0.7207, 0.4502], ["Si", 0.5321, 0.0187, 0.4517], ["Ge", 0.7436, 0.228, 0.456], ["Si", 0.5325, 0.5293, 0.4466], ["Ge", 0.7493, 0.7286, 0.4506], ["Si", 0.1263, 0.3804, 0.4049], ["Ge", 0.3839, 0.1169, 0.4062], ["Si", 0.1111, 0.8882, 0.4139], ["Ge", 0.3827, 0.6299, 0.4043], ["Si", 0.6299, 0.3737, 0.4078], ["Ge", 0.8969, 0.1132, 0.4104], ["Si", 0.6326, 0.8776, 0.407], ["Ge", 0.8801, 0.6201, 0.4013], ["Si", 0.0019, 0.25, 0.3615], ["Ge", 0.2433, 0.9975, 0.3628], ["Si", 0.0035, 0.7578, 0.3619], ["Ge", 0.2527, 0.5023, 0.3597], ["Si", 0.5036, 0.2522, 0.3616], ["Ge", 0.7556, 0.0069, 0.3616], ["Si", 0.5066, 0.7572, 0.3605], ["Ge", 0.7462, 0.4965, 0.3592], ["Si", 0.1223, 0.125, 0.3146], ["Ge", 0.3778, 0.375, 0.3146], ["Si", 0.1223, 0.625, 0.3146], ["Ge", 0.3778, 0.875, 0.3146], ["Si", 0.6223, 0.125, 0.3146], ["Ge", 0.8778, 0.375, 0.3146], ["Si", 0.6223, 0.625, 0.3146], ["Ge", 0.8778, 0.875, 0.3146], ["Si", 0.0027, 0.0, 0.2696], ["Ge", 0.2472, 0.25, 0.2696], ["Si", 0.0027, 0.5, 0.2696], ["Ge", 0.2472, 0.75, 0.2696], ["Si", 0.5027, 0.0, 0.2696], ["Ge", 0.7472, 0.25, 0.2696], ["Si", 0.5027, 0.5, 0.2696], ["Ge", 0.7472, 0.75, 0.2696], ["Si", 0.1223, 0.375, 0.2247], ["Ge", 0.3778, 0.125, 0.2247], ["Si", 0.1223, 0.875, 0.2247], ["Ge", 0.3778, 0.625, 0.2247], ["Si", 0.6223, 0.375, 0.2247], ["Ge", 0.8778, 0.125, 0.2247], ["Si", 0.6223, 0.875, 0.2247], ["Ge", 0.8778, 0.625, 0.2247], ["Si", 0.0027, 0.25, 0.1798], ["Ge", 0.2472, 0.0, 0.1798], ["Si", 0.0027, 0.75, 0.1798], ["Ge", 0.2472, 0.5, 0.1798], ["Si", 0.5027, 0.25, 0.1798], ["Ge", 0.7472, 0.0, 0.1798], ["Si", 0.5027, 0.75, 0.1798], ["Ge", 0.7472, 0.5, 0.1798], ["Si", 0.1223, 0.125, 0.1348], ["Ge", 0.3778, 0.375, 0.1348], ["Si", 0.1223, 0.625, 0.1348], ["Ge", 0.3778, 0.875, 0.1348], ["Si", 0.6223, 0.125, 0.1348], ["Ge", 0.8778, 0.375, 0.1348], ["Si", 0.6223, 0.625, 0.1348], ["Ge", 0.8778, 0.875, 0.1348], ["Si", 0.0004, 0.005, 0.0904], ["Ge", 0.2471, 0.2489, 0.0883], ["Si", 0.9987, 0.5057, 0.0914], ["Ge", 0.251, 0.7466, 0.0925], ["Si", 0.5085, 0.9931, 0.0883], ["Ge", 0.7527, 0.2444, 0.0911], ["Si", 0.5084, 0.4947, 0.0912], ["Ge", 0.7491, 0.7497, 0.0862], ["Si", 0.1159, 0.384, 0.0478], ["Ge", 0.3837, 0.1215, 0.0453], ["Si", 0.124, 0.8758, 0.0514], ["Ge", 0.3871, 0.6233, 0.0497], ["Si", 0.6253, 0.3647, 0.0479], ["Ge", 0.8843, 0.1304, 0.0432], ["Si", 0.6296, 0.8729, 0.0376], ["Ge", 0.8873, 0.6284, 0.0417], ["Si", 0.9861, 0.2827, 0.0008], ["Ge", 0.2641, 0.9743, 0.0043], ["Si", 0.0355, 0.7456, 0.0024], ["Ge", 0.2338, 0.5248, 0.0071], ["Si", 0.5228, 0.226, 0.0023], ["Ge", 0.7458, 0.0265, 0.9937], ["Si", 0.4828, 0.7523, 0.9993], ["Ge", 0.7622, 0.4796, 0.0038], ["O", 0.1298, 0.7315, 0.8951], ["Tb", 0.7297, 0.6714, 0.5584], ["O", 0.896, 0.4623, 0.7884], ["O", 0.6933, 0.7967, 0.6156], ["O", 0.9256, 0.0258, 0.5026], ["O", 0.2739, 0.6832, 0.8148], ["O", 0.5375, 0.3599, 0.6543], ["Si", 0.6736, 0.7191, 0.6609], ["Tb", 0.7656, 0.9786, 0.7329], ["O", 0.0607, 0.3346, 0.6547], ["Tb", 0.0225, 0.8913, 0.785], ["Si", 0.2158, 0.0942, 0.8279], ["Tb", 0.8529, 0.3429, 0.9017], ["O", 0.1539, 0.7787, 0.5984], ["O", 0.5651, 0.6217, 0.6585], ["Tb", 0.4555, 0.4898, 0.7061], ["Tb", 0.5358, 0.1463, 0.7777], ["Tb", 0.9109, 0.4823, 0.6163], ["O", 0.7432, 0.6786, 0.7889], ["O", 0.3867, 0.826, 0.8695], ["Tb", 0.95, 0.8119, 0.6486], ["O", 0.2509, 0.1276, 0.6978], ["Tb", 0.7814, 0.0144, 0.8678], ["O", 0.341, 0.4569, 0.5593], ["O", 0.6103, 0.1259, 0.8507], ["O", 0.9472, 0.4388, 0.4846], ["Tb", 0.9336, 0.1543, 0.6424], ["O", 0.6265, 0.6244, 0.4703], ["O", 0.539, 0.038, 0.6889], ["O", 0.6891, 0.8421, 0.8724], ["Tb", 0.1904, 0.6099, 0.7499], ["O", 0.1936, 0.1423, 0.8779], ["O", 0.4389, 0.2644, 0.7276], ["Tb", 0.7042, 0.4844, 0.8055], ["O", 0.6236, 0.1325, 0.9848], ["O", 0.7133, 0.4873, 0.5884], ["Tb", 0.9044, 0.2185, 0.792], ["O", 0.8085, 0.6673, 0.6709], ["Tb", 0.4227, 0.1187, 0.5487], ["O", 0.6289, 0.3291, 0.9036], ["O", 0.5294, 0.67, 0.5623], ["O", 0.1075, 0.4126, 0.7347], ["Tb", 0.5992, 0.7943, 0.8141], ["Si", 0.315, 0.8238, 0.8238], ["O", 0.5652, 0.6046, 0.8503], ["Tb", 0.0499, 0.7349, 0.5402], ["Si", 0.9123, 0.0186, 0.5558], ["O", 0.9181, 0.1659, 0.8797], ["O", 0.4446, 0.4725, 0.4833], ["O", 0.0871, 0.6742, 0.6883], ["Tb", 0.1776, 0.9791, 0.5896], ["O", 0.7844, 0.0631, 0.5742], ["O", 0.8999, 0.6929, 0.8967], ["Tb", 0.4334, 0.1804, 0.66], ["O", 0.3553, 0.4216, 0.8809], ["O", 0.3754, 0.854, 0.9915], ["O", 0.9188, 0.6597, 0.5869], ["O", 0.0668, 0.2349, 0.9602], ["Tb", 0.6676, 0.998, 0.6315], ["Tb", 0.5095, 0.5049, 0.6017], ["O", 0.3216, 0.5089, 0.6455], ["O", 0.6178, 0.1265, 0.4701], ["Tb", 0.6954, 0.2639, 0.5777], ["O", 0.2076, 0.9633, 0.9505], ["O", 0.8817, 0.301, 0.592], ["O", 0.952, 0.8921, 0.5773], ["O", 0.5168, 0.3175, 0.5449], ["Tb", 0.2513, 0.6983, 0.6525], ["O", 0.3638, 0.9434, 0.5737], ["O", 0.4102, 0.852, 0.7861], ["O", 0.6397, 0.8186, 0.6978], ["Si", 0.6257, 0.27, 0.8558], ["Tb", 0.8795, 0.6372, 0.7394], ["O", 0.7416, 0.1964, 0.6496], ["O", 0.0854, 0.9946, 0.6559], ["O", 0.2577, 0.7298, 0.5058], ["Tb", 0.4174, 0.8021, 0.5322], ["O", 0.3231, 0.4596, 0.7648], ["Tb", 0.7067, 0.3259, 0.7002], ["O", 0.033, 0.6858, 0.7883], ["Si", 0.4045, 0.3832, 0.5212], ["Si", 0.0048, 0.3612, 0.7027], ["O", 0.4827, 0.6837, 0.9521], ["Tb", 0.294, 0.7829, 0.9267], ["Tb", 0.4055, 0.512, 0.825], ["O", 0.9514, 0.2312, 0.7189], ["O", 0.1501, 0.6599, 0.9884], ["Tb", 0.2153, 0.3735, 0.6073], ["O", 0.4432, 0.2967, 0.9679], ["O", 0.8412, 0.9799, 0.6641], ["O", 0.0895, 0.6255, 0.4689], ["O", 0.7202, 0.1914, 0.7524], ["O", 0.9045, 0.8371, 0.7327], ["O", 0.0677, 0.4362, 0.5706], ["O", 0.3375, 0.145, 0.8049], ["Tb", 0.7057, 0.6604, 0.9009], ["O", 0.7984, 0.5107, 0.8706], ["O", 0.1081, 0.1517, 0.7978], ["Tb", 0.2524, 0.2638, 0.7516], ["O", 0.4697, 0.9653, 0.4951], ["O", 0.5483, 0.1269, 0.5995], ["O", 0.6819, 0.5328, 0.9586], ["O", 0.8195, 0.7521, 0.5015], ["O", 0.8689, 0.0209, 0.7983], ["O", 0.6252, 0.4726, 0.74], ["Tb", 0.1984, 0.3377, 0.9089], ["Tb", 0.9756, 0.5662, 0.8439], ["O", 0.7837, 0.2644, 0.5101], ["O", 0.5409, 0.3417, 0.821], ["Tb", 0.4553, 0.8691, 0.7175], ["O", 0.2993, 0.9038, 0.6708], ["O", 0.8188, 0.0209, 0.9436], ["O", 0.0186, 0.113, 0.574], ["O", 0.1551, 0.9346, 0.7377], ["O", 0.2923, 0.1851, 0.6], ["O", 0.1314, 0.9323, 0.5176], ["O", 0.977, 0.9128, 0.8794], ["O", 0.0395, 0.4161, 0.8839], ["O", 0.886, 0.4458, 0.6928], ["O", 0.3554, 0.6794, 0.7151], ["O", 0.7631, 0.2958, 0.8368], ["Si", 0.1941, 0.9917, 0.6923], ["O", 0.1182, 0.1517, 0.4807], ["Tb", 0.041, 0.0643, 0.92], ["O", 0.2125, 0.939, 0.8268], ["Tb", 0.4866, 0.4554, 0.9331], ["Tb", 0.9783, 0.2956, 0.5306], ["O", 0.8751, 0.3677, 0.9796], ["O", 0.6085, 0.9576, 0.7736], ["Si", 0.0013, 0.7896, 0.9064], ["O", 0.319, 0.2727, 0.5022], ["O", 0.281, 0.4761, 0.9562], ["O", 0.9923, 0.8207, 0.9596]]}, "structure_after_r2scan": {"lattice_angstrom": [[11.106, 0.0, 0.0], [0.0, 11.106, 0.0], [0.0, 0.0, 30.891]], "sites_fractional": [["Si", 0.1091, 0.0097, 0.4819], ["Ge", 0.2414, 0.2392, 0.446], ["Si", 0.0092, 0.509, 0.4452], ["Ge", 0.2208, 0.7189, 0.4453], ["Si", 0.5262, 0.0073, 0.4506], ["Ge", 0.7416, 0.2112, 0.45], ["Si", 0.5244, 0.5213, 0.442], ["Ge", 0.7373, 0.7267, 0.4468], ["Si", 0.1222, 0.3757, 0.4022], ["Ge", 0.3828, 0.1144, 0.4053], ["Si", 0.1188, 0.8897, 0.4142], ["Ge", 0.3791, 0.6254, 0.4002], ["Si", 0.6296, 0.366, 0.4064], ["Ge", 0.8983, 0.0949, 0.4074], ["Si", 0.6265, 0.873, 0.4042], ["Ge", 0.8771, 0.62, 0.4009], ["Si", 0.9959, 0.2435, 0.3605], ["Ge", 0.2437, 0.9958, 0.3613], ["Si", 0.0036, 0.7581, 0.3621], ["Ge", 0.248, 0.4981, 0.3576], ["Si", 0.5022, 0.2494, 0.3604], ["Ge", 0.7498, 0.0028, 0.3594], ["Si", 0.503, 0.754, 0.3585], ["Ge", 0.7446, 0.4945, 0.3585], ["Si", 0.1223, 0.125, 0.3146], ["Ge", 0.3778, 0.375, 0.3146], ["Si", 0.1223, 0.625, 0.3146], ["Ge", 0.3778, 0.875, 0.3146], ["Si", 0.6223, 0.125, 0.3146], ["Ge", 0.8778, 0.375, 0.3146], ["Si", 0.6223, 0.625, 0.3146], ["Ge", 0.8778, 0.875, 0.3146], ["Si", 0.0027, 0.0, 0.2696], ["Ge", 0.2472, 0.25, 0.2696], ["Si", 0.0027, 0.5, 0.2696], ["Ge", 0.2472, 0.75, 0.2696], ["Si", 0.5027, 0.0, 0.2696], ["Ge", 0.7472, 0.25, 0.2696], ["Si", 0.5027, 0.5, 0.2696], ["Ge", 0.7472, 0.75, 0.2696], ["Si", 0.1223, 0.375, 0.2247], ["Ge", 0.3778, 0.125, 0.2247], ["Si", 0.1223, 0.875, 0.2247], ["Ge", 0.3778, 0.625, 0.2247], ["Si", 0.6223, 0.375, 0.2247], ["Ge", 0.8778, 0.125, 0.2247], ["Si", 0.6223, 0.875, 0.2247], ["Ge", 0.8778, 0.625, 0.2247], ["Si", 0.0027, 0.25, 0.1798], ["Ge", 0.2472, 0.0, 0.1798], ["Si", 0.0027, 0.75, 0.1798], ["Ge", 0.2472, 0.5, 0.1798], ["Si", 0.5027, 0.25, 0.1798], ["Ge", 0.7472, 0.0, 0.1798], ["Si", 0.5027, 0.75, 0.1798], ["Ge", 0.7472, 0.5, 0.1798], ["Si", 0.1223, 0.125, 0.1348], ["Ge", 0.3778, 0.375, 0.1348], ["Si", 0.1223, 0.625, 0.1348], ["Ge", 0.3778, 0.875, 0.1348], ["Si", 0.6223, 0.125, 0.1348], ["Ge", 0.8778, 0.375, 0.1348], ["Si", 0.6223, 0.625, 0.1348], ["Ge", 0.8778, 0.875, 0.1348], ["Si", 0.0002, 0.0041, 0.0901], ["Ge", 0.246, 0.2494, 0.088], ["Si", 0.9981, 0.5054, 0.0905], ["Ge", 0.2506, 0.7465, 0.0918], ["Si", 0.5051, 0.9938, 0.0876], ["Ge", 0.7521, 0.245, 0.0911], ["Si", 0.5061, 0.4957, 0.0908], ["Ge", 0.7487, 0.7502, 0.086], ["Si", 0.1147, 0.3828, 0.0458], ["Ge", 0.379, 0.121, 0.0438], ["Si", 0.1214, 0.874, 0.0498], ["Ge", 0.3844, 0.6219, 0.0473], ["Si", 0.6213, 0.3629, 0.0479], ["Ge", 0.8818, 0.1285, 0.0425], ["Si", 0.6277, 0.873, 0.0368], ["Ge", 0.8833, 0.6266, 0.0399], ["Si", 0.9804, 0.2807, 0.9999], ["Ge", 0.262, 0.9706, 0.0024], ["Si", 0.032, 0.7443, 0.0004], ["Ge", 0.2301, 0.5248, 0.0038], ["Si", 0.5192, 0.2267, 0.0013], ["Ge", 0.74, 0.029, 0.9928], ["Si", 0.4811, 0.7526, 0.9977], ["Ge", 0.7569, 0.4745, 0.003], ["O", 0.1213, 0.7299, 0.8919], ["Tb", 0.7245, 0.6706, 0.5559], ["O", 0.8752, 0.4548, 0.7858], ["O", 0.6828, 0.7922, 0.6141], ["O", 0.9718, 0.9972, 0.5027], ["O", 0.2472, 0.675, 0.811], ["O", 0.5409, 0.3513, 0.6531], ["Si", 0.6617, 0.7102, 0.6582], ["Tb", 0.7467, 0.9681, 0.7293], ["O", 0.0552, 0.3262, 0.6527], ["Tb", 0.0051, 0.876, 0.7822], ["Si", 0.2005, 0.0847, 0.8255], ["Tb", 0.8401, 0.3344, 0.9006], ["O", 0.2255, 0.7579, 0.5845], ["O", 0.5501, 0.617, 0.654], ["Tb", 0.4533, 0.4775, 0.7051], ["Tb", 0.5222, 0.1401, 0.7758], ["Tb", 0.9051, 0.4852, 0.6153], ["O", 0.7175, 0.674, 0.7905], ["O", 0.374, 0.8069, 0.8652], ["Tb", 0.9391, 0.8062, 0.6509], ["O", 0.248, 0.1114, 0.6977], ["Tb", 0.7702, 0.0066, 0.8668], ["O", 0.3333, 0.4532, 0.556], ["O", 0.5957, 0.1148, 0.8481], ["O", 0.9555, 0.443, 0.4868], ["Tb", 0.9356, 0.1454, 0.6375], ["O", 0.6207, 0.6148, 0.4635], ["O", 0.5443, 0.0269, 0.6824], ["O", 0.6731, 0.837, 0.8727], ["Tb", 0.1746, 0.6023, 0.7446], ["O", 0.1788, 0.1346, 0.8749], ["O", 0.4303, 0.2584, 0.7245], ["Tb", 0.6845, 0.4744, 0.806], ["O", 0.6211, 0.1369, 0.9815], ["O", 0.7123, 0.4783, 0.5849], ["Tb", 0.8914, 0.2052, 0.791], ["O", 0.7952, 0.6518, 0.6662], ["Tb", 0.4196, 0.1133, 0.5439], ["O", 0.6143, 0.3202, 0.9008], ["O", 0.525, 0.6583, 0.5591], ["O", 0.0975, 0.4061, 0.7326], ["Tb", 0.5738, 0.7912, 0.8163], ["Si", 0.2942, 0.8133, 0.821], ["O", 0.5478, 0.5917, 0.8523], ["Tb", 0.0819, 0.6707, 0.5449], ["Si", 0.9483, 0.9972, 0.5553], ["O", 0.9093, 0.1589, 0.8755], ["O", 0.43, 0.4715, 0.478], ["O", 0.0879, 0.6694, 0.6784], ["Tb", 0.199, 0.9703, 0.5928], ["O", 0.8167, 0.0362, 0.5721], ["O", 0.8908, 0.6857, 0.8944], ["Tb", 0.4354, 0.1735, 0.6557], ["O", 0.3419, 0.409, 0.8776], ["O", 0.3757, 0.8548, 0.9881], ["O", 0.9117, 0.664, 0.5862], ["O", 0.0542, 0.2312, 0.9576], ["Tb", 0.6661, 0.9958, 0.6228], ["Tb", 0.5058, 0.4931, 0.5983], ["O", 0.3212, 0.4879, 0.6446], ["O", 0.614, 0.1171, 0.4668], ["Tb", 0.701, 0.2701, 0.572], ["O", 0.2038, 0.9601, 0.9484], ["O", 0.8973, 0.3026, 0.5841], ["O", 0.0069, 0.8776, 0.5771], ["O", 0.5174, 0.3246, 0.5398], ["Tb", 0.262, 0.6838, 0.6489], ["O", 0.3961, 0.9503, 0.5817], ["O", 0.3885, 0.8403, 0.7831], ["O", 0.6334, 0.7991, 0.6988], ["Si", 0.6107, 0.2587, 0.8538], ["Tb", 0.8426, 0.6236, 0.7384], ["O", 0.7475, 0.2007, 0.6411], ["O", 0.0794, 0.9841, 0.6557], ["O", 0.2546, 0.7288, 0.5002], ["Tb", 0.3992, 0.7969, 0.5388], ["O", 0.3133, 0.4522, 0.7621], ["Tb", 0.709, 0.315, 0.6975], ["O", 0.0107, 0.6721, 0.7819], ["Si", 0.3995, 0.3833, 0.5175], ["Si", 0.9961, 0.3538, 0.7004], ["O", 0.4858, 0.6835, 0.9505], ["Tb", 0.2856, 0.776, 0.9261], ["Tb", 0.3835, 0.5113, 0.8238], ["O", 0.9378, 0.2262, 0.7163], ["O", 0.1479, 0.662, 0.9845], ["Tb", 0.2091, 0.3689, 0.6055], ["O", 0.438, 0.2982, 0.9673], ["O", 0.8311, 0.977, 0.662], ["O", 0.0961, 0.6174, 0.4638], ["O", 0.709, 0.1777, 0.7492], ["O", 0.8905, 0.8233, 0.7271], ["O", 0.0772, 0.4838, 0.573], ["O", 0.3227, 0.1341, 0.802], ["Tb", 0.695, 0.6541, 0.9008], ["O", 0.787, 0.5028, 0.8688], ["O", 0.0942, 0.1394, 0.7941], ["Tb", 0.2419, 0.2551, 0.7491], ["O", 0.4699, 0.9509, 0.4944], ["O", 0.558, 0.136, 0.5919], ["O", 0.6793, 0.5182, 0.9557], ["O", 0.7937, 0.7571, 0.4982], ["O", 0.8515, 0.0067, 0.7954], ["O", 0.6328, 0.4724, 0.7357], ["Tb", 0.1857, 0.3295, 0.9075], ["Tb", 0.9618, 0.5574, 0.8406], ["O", 0.7904, 0.2473, 0.5039], ["O", 0.5269, 0.3299, 0.818], ["Tb", 0.4495, 0.8601, 0.7156], ["O", 0.2904, 0.8932, 0.6678], ["O", 0.8135, 0.0223, 0.942], ["O", 0.039, 0.1076, 0.5727], ["O", 0.1452, 0.914, 0.736], ["O", 0.2966, 0.1831, 0.5987], ["O", 0.2108, 0.9822, 0.518], ["O", 0.9631, 0.9054, 0.8768], ["O", 0.0278, 0.4056, 0.8794], ["O", 0.881, 0.4414, 0.6899], ["O", 0.3522, 0.6684, 0.7131], ["O", 0.7483, 0.2851, 0.8351], ["Si", 0.1869, 0.9779, 0.6921], ["O", 0.1143, 0.1588, 0.4717], ["Tb", 0.028, 0.0557, 0.9194], ["O", 0.1961, 0.93, 0.8251], ["Tb", 0.4773, 0.4528, 0.9297], ["Tb", 0.977, 0.2767, 0.5224], ["O", 0.8693, 0.364, 0.9784], ["O", 0.5842, 0.9474, 0.7697], ["Si", 0.9917, 0.7833, 0.9041], ["O", 0.3149, 0.272, 0.4989], ["O", 0.2727, 0.4802, 0.9515], ["O", 0.9862, 0.8179, 0.957]]}, "definitions": "The barrier for holes is the channel's valence edge less the insulator's, and that for electrons is the insulator's conduction edge less the channel's. By our own rule, the glass's valence edge passes over one filled level for every 20 anions, which in oxides usually puts it 0.2 to 0.7 eV under the highest, and with nitrogen can put it further. Its conduction edge passes over up to as many empty levels that are spread over fewer than ten atoms.", "run_times": ["r²SCAN and HSE06 on the channel's crystal in our DFT code (8 atoms): 40 s on 16 vCPUs (AMD EPYC).", "melt, quench and vibrations of the glass with PET-MAD, 6 runs (104 atoms): 1,886 to 2,023 s each on 4 vCPUs (AMD EPYC).", "r²SCAN relaxation of the glass in our DFT code, 6 runs (104 atoms): 145 to 637 s each on 16 vCPUs (AMD EPYC, Intel Xeon).", "levels of the glass in our DFT code, once with HSE06 and twice with dielectric-dependent PBE0, 6 runs (104 atoms): 287 to 531 s each on 16 vCPUs (Intel Xeon).", "melt and quench of the insulator on the channel with PET-MAD, 10 runs (221 atoms): 1,000 to 1,328 s each on 16 vCPUs (AMD EPYC).", "r²SCAN relaxation of the stack in our DFT code, 10 runs (221 atoms): 140 to 437 s each on 16 vCPUs (AMD EPYC, Intel Xeon)."]}